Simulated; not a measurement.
{"formula": "GdOF", "space_group": "P4/nmm", "property": "refractive index and optical absorption", "method": {"name": "r²SCAN by independent particles, moved to HSE06's gap, without excitons, local fields, phonons or spin–orbit coupling", "program": "dft", "known_error": "We have no test on magnets, and in our tests on 54 other crystals with direct gaps over 1.2 eV, it missed the refractive index measured below the gap by 3% on average."}, "notes": ["In a magnet one shift for all transitions is crude, and those within an ion's own shell, which colour many such crystals, are missing. r²SCAN misplaces the f levels of Gd, so the transitions from or to them are unreliable.", "The onsets share the error of HSE06's gap. In our tests on 19 crystals other than halides to which it gave over 6 eV, HSE06 missed the measured gap, mostly an edge of absorption, by 0.65 eV on average, and was usually too narrow.", "The remaining notes are on the crystal's structure and ground state.", "The gap in r²SCAN is typically 20 to 30% too narrow, by our tests.", "r²SCAN can choose the wrong magnetic order, or give one to a crystal that really has none."], "structure": {"origin_choice": 2, "cell": {"a": 3.894, "c": 5.553}, "sites": [["Gd", "2c", 0.25, 0.25, 0.2129], ["O", "2a", 0.75, 0.25, 0], ["F", "2b", 0.75, 0.25, 0.5]], "relaxed_in": "r²SCAN", "starting_structure": "a calculated one from the Alexandria database"}, "values": {"refractive_index_at_long_wavelengths": 1.79, "electronic_permittivity": 3.2, "refractive_index_at_589_nm": 1.81, "refractive_index_at_589_nm_by_polarisation": {"across c": 1.83, "along c": 1.77}, "birefringence_at_long_wavelengths": 0.055, "birefringence_at_589_nm": 0.059, "abbe_number": 62, "onset_of_direct_absorption_at_1_per_μm_eV": 6.75, "onset_above_band_gap_eV": 0.34, "onset_of_direct_absorption_at_10_per_μm_eV": 6.95, "direct_absorption_at_589_nm_per_μm": 0, "efficiency_of_an_ideal_solar_cell_0.5_μm_thick_by_direct_absorption_percent": 0.0}, "measured": ["Measured on GdOF (phase not stated): refractive index 1.8 (at 589 nm)."], "ground_state": {"method": "r²SCAN", "program": "dft", "energy_above_hull_meV_per_atom": 9, "magnetic_order": "antiferromagnetic"}, "notes_on_the_results": {"notes": ["Every transition is moved up by 1.91 eV, which makes the least direct gap 6.67 eV, as in HSE06. The band gap in HSE06 is 6.42 eV, and without phonons nothing is absorbed between the two.", "The transition across r²SCAN's least direct gap, at A, is forbidden or nearly so: its Kane energy 2|p|²/m is under 0.01 eV. The first transition at that point whose mean Kane energy is 1 eV or more lies 2.10 eV higher.", "Some polarisation reaches 1 per μm at 6.74 eV, and at 7.01 eV all of them do, a spread of 0.26 eV. By axis, it is first reached at 6.74 eV across c and 7.01 eV along c.", "Up to 14 eV, the mean ε₂, smoothed by 0.1 eV, has 5 peaks, of which the lowest in energy and the most prominent are 1.4 at 7.2 eV, 3.4 at 9.5 eV, 4.7 at 11.5 eV and 5.0 at 12.3 eV.", "The remaining notes are on the crystal's structure and ground state.", "The crystal lies 9 meV per atom above another structure of this formula, one from the Materials Project in space group R-3m."]}, "run_times": {"this_property": ["HSE06 single point with band energies (6 atoms, 64 k-points, bands at 2 k-points, spin-polarised): 17 s on 16 vCPUs (Intel Xeon).", "r²SCAN single point with independent-particle optics (6 atoms, 490 k-points, 245-point k-mesh for the optics, 74 bands, k·p interpolation between the k-points, spin-polarised): 61 s on 4 vCPUs (Intel Xeon).", "r²SCAN single point with independent-particle optics (6 atoms, 490 k-points, 1 k-point for the optics, 37 empty bands, spin-polarised): 81 s on 4 vCPUs (Intel Xeon).", "Together these used 14 vCPU-minutes."]}}